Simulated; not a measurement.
{"formula": "Nb2V4Sn3C3", "space_group": "C2/c", "property": "orbital make-up of the electronic states", "method": {"name": "r²SCAN, with Löwdin's projections of the states", "program": "our DFT code", "known_error": "In our tests on 61 crystals, our DFT code and VASP agreed within 0.05 eV on a centre and 1 point on a share nine times in ten, but another choice of orbitals often changes a share by 10 to 60% of itself, and typically moves a centre by 0.1 eV, or by 0.3 for an early metal's d and 0.7 for a metal's p."}, "notes": ["Our DFT code projects the states on free atoms' orbitals, made orthogonal by Löwdin's method, and our own script averages over energy, so counts and shares are approximate.", "A shell's centre is the mean energy of the middle 80% of its filled states, over all its element's atoms, and its marks are the means around their 10% and 90% points. Its count includes its share of the bonds, so a formally empty shell has one too.", "Energies are from the Fermi level, and states are counted down to −17 eV. A shell may have gaps between its marks, so its centre is a mean and needn't be a level. Weight in a distant band can pull a mark far out, and the centre too.", "Densities of states are of both spins, and are converged to about 5%, except beside narrow peaks and in dips. Those at the Fermi level are averaged over about 0.1 eV, so beside a steep edge they take in its tail.", "The rest of the states lies in shells that aren't named, such as most elements' outer s, or in no orbital, as between the atoms. Most metals' empty p shells aren't projected on, so their neighbours' counts and shares take in part of that weight.", "These states are calculated without spin–orbit coupling, which would split Sn 5p.", "The remaining notes are on the crystal's structure and ground state.", "r²SCAN puts grey tin, the reference for Sn, about 0.1 eV per atom too far below white tin, the metal (against the real difference in Mehl et al., arXiv:2010.07168). So a metal's formation energy can be about 0.1 eV too high for each Sn atom, as our fit to measured intermetallics also finds, with a wide scatter. That changes its energy above the hull only where elemental Sn is a competing phase.", "r²SCAN can give a metal moments that are too large, or that the real one lacks, and can choose the wrong order."], "structure": {"cell": {"a": 9.481, "b": 5.468, "c": 13.666, "beta": 103.36}, "sites": [["Nb", "8f", 0.0545, 0.0829, 0.9148], ["V", "8f", 0.1088, 0.4165, 0.0766], ["V", "8f", 0.2246, 0.4165, 0.4235], ["Sn", "4e", 0, 0.5624, 0.25], ["Sn", "8f", 0.1772, 0.0936, 0.2502], ["C", "4c", 0.25, 0.25, 0], ["C", "8f", 0.0854, 0.2568, 0.5]], "relaxed_in": "r²SCAN", "starting_structure": "a calculated one from the Open Quantum Materials Database"}, "values": {"filled_shells": {"Nb 4d": {"electrons_per_atom": 4.2, "centre_eV": -3.43, "lower_mark_eV": null, "upper_mark_eV": -0.7}, "V 3d": {"electrons_per_atom": 3.9, "centre_eV": -2.36, "lower_mark_eV": -5.9, "upper_mark_eV": -0.3}, "Sn 5s": {"electrons_per_atom": 1.4, "centre_eV": -7.95, "lower_mark_eV": -10.9, "upper_mark_eV": -3.4}, "Sn 5p": {"electrons_per_atom": 2.8, "centre_eV": -3.84, "lower_mark_eV": null, "upper_mark_eV": -1.4}, "C 2p": {"electrons_per_atom": 3.3, "centre_eV": -4.48, "lower_mark_eV": -5.8, "upper_mark_eV": -3.1}}, "states_at_the_fermi_level_per_eV_per_atom": 0.52, "mean_states_per_eV_per_atom_in_ranges_from_the_fermi_level": {"−1.5 to 0 eV": 0.49, "−0.3 to 0 eV": 0.57, "0 to 0.3 eV": 0.5, "0 to 1.5 eV": 0.78}, "shares_at_the_fermi_level_percent": {"V 3d": 64, "Nb 4d": 18, "Sn 5p": 9, "C 2p": 4, "Sn 5s": 2, "the rest": 4}, "states_at_the_fermi_level_per_eV_per_atom_of_its_element": {"Nb 4d": 0.57, "V 3d": 1.01, "Sn 5s": 0.032, "Sn 5p": 0.18, "C 2p": 0.074}}, "ground_state": {"method": "r²SCAN", "program": "our DFT code", "energy_above_hull_meV_per_atom": 45, "magnetic_order": "antiferromagnetic"}, "notes_on_the_results": {"notes": ["Part of Nb 4d lies far down, among the s bands, which pull its lower mark down to −8.3 eV, so that isn't given as a value.", "Part of Sn 5p lies far down, among the s bands, which pull its lower mark down to −8.6 eV, so that isn't given as a value.", "Within 1.5 eV of the Fermi level the density of states, per eV and atom and averaged over about 0.1 eV, is highest (1.07) at +1.35 eV. Within 1.5 eV of the Fermi level it is lowest (0.27) at −1.20 eV."]}, "run_times": {"this_property": ["Our DFT code, r²SCAN single point with density of states (24 atoms, 192 k-points, 980-point k-mesh for the density of states, spin-polarised): 16 min on 16 vCPUs (Intel Xeon)."]}}